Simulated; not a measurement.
{"material": "amorphous Al₆₃Hf₂₀Mg₁₁Si₆ oxynitride with 8% N", "family": "amorphous high-κ oxides", "design": {"base": "Al", "second": "Si", "second_percent": 6, "third": "Mg", "third_percent": 11, "fourth": "Hf", "fourth_percent": 20, "nitrogen": 8}, "nominal_atomic_percent": {"Al": 25.06, "Hf": 7.95, "Mg": 4.37, "N": 4.82, "O": 55.41, "Si": 2.39}, "method": "One cell of this glass, which learned potentials quenched from the melt and DFT then relaxed. One cell's values scatter about the glass's. Springs kept the hot anions from pairing. So fast a quench leaves more disorder than a real glass has, and the composition may really crystallise or unmix. VASP then calculated the cells in r²SCAN+rVV10 at one k-point, without spin. A cell counts as relaxed if no force is over 0.15 eV/Å. A learned potential proposes how the ions follow a strain or a field, and directions in which it slides are pinned. That can leave one cell's modulus a fifth too high. The moduli are Voigt's averages, an upper bound. Neighbours are counted within 1.32 times the cation's usual distance to its three nearest anions, and their means are over the cations. The mean bond length averages each kind of bond's median. The formation energy is from the elements' crystals and molecules, whose runs had their own cutoff and k-meshes, with no correction. The electrons' responses are plain r²SCAN's. The spectrum is of independent electrons on a finer mesh, with the empty bands raised by HSE06's shift. Tauc's line is fitted where α is 30,000 to 200,000 per cm, and no gap is given where it ends well below the cells' lowest transitions. The index is at 633 nm, from ε∞ in a finite field, with that spectrum's dispersion.", "check_against_measurements": {"summary": "Against measurements on dense films and bulk glasses of oxides and oxynitrides, this method's mean error, and its root-mean-square error in a change, were: density 1% low and 5% (45 cases); Young's modulus 18% low and 21% (29 cases); index 1% high and 3% (34 cases); dielectric constant κ 3% low and 37% (76 cases); Tauc gap 13% low and 23% (31 cases, and 1 with no value). Over amorphous materials of all sorts, they were 1% high and 2% for 50 bond lengths, and 1% high and 13% for 53 coordination numbers. No formation energy or thermal conductivity was compared.", "properties": {"density": {"bar": "met", "least_change_taken_as_resolved": "12%"}, "Young's modulus": {"bar": "missed, with an error in a change of 21% (23% among films), against a bar of 11% and 64% for predicting no change", "least_change_taken_as_resolved": "26%"}, "refractive index": {"bar": "missed, with an error in a change of 4.1% among films, against a bar of 3.5% and 19% for predicting no change", "least_change_taken_as_resolved": "7%"}, "dielectric constant κ": {"bar": "missed, with an error in a change of 37% (45% among films), against a bar of 15% and 90% for predicting no change", "least_change_taken_as_resolved": "57%"}, "Tauc gap": {"bar": "missed, with an error in a change of 23%, against a bar of 9% and 39% for predicting no change", "least_change_taken_as_resolved": "26%"}, "mean bond length": {"bar": "missed, with an error in a change of 2.7% among films, against a bar of 2% and 22% for predicting no change", "least_change_taken_as_resolved": "4%"}, "mean coordination number": {"bar": "missed, with an error in a change of 13% (15% among films), against a bar of 10% and 69% for predicting no change", "least_change_taken_as_resolved": "17%"}}}, "atoms_in_the_cell": {"Al": 25, "Hf": 8, "Mg": 5, "N": 5, "O": 55, "Si": 2}, "density_g_per_cm3": 4.617, "youngs_modulus_gpa": 134.036, "mean_coordination": 4.675, "mean_bond_length_angstrom": 1.902, "formation_energy_ev_per_atom": -3.088, "static_dielectric_constant": 9.846, "refractive_index": 1.802, "tauc_gap_ev": 4.983, "bulk_modulus_gpa": 107.684, "shear_modulus_gpa": 51.85, "electronic_dielectric_constant": 3.174, "hse06_gap_between_levels_at_gamma_ev": 3.908, "failures": [], "structure_from_the_learned_potential": {"cubic_cell_side_angstrom": 10.523, "positions_angstrom": {"Al": [[5.327, 3.737, 4.176], [6.671, 0.441, 7.977], [3.143, 0.165, 0.19], [10.295, 8.905, 7.069], [2.758, 3.291, 9.893], [1.3, 8.28, 9.909], [4.829, 10.271, 5.693], [5.269, 5.645, 6.21], [4.349, 7.875, 10.144], [10.312, 9.308, 4.285], [5.954, 7.153, 4.063], [0.708, 4.86, 3.402], [3.5, 8.575, 2.448], [2.369, 6.041, 1.04], [10.109, 7.377, 1.652], [8.476, 5.972, 3.503], [2.302, 9.483, 4.997], [0.426, 1.77, 3.79], [5.543, 10.236, 2.62], [3.289, 2.04, 4.32], [7.479, 4.221, 0.946], [2.972, 6.027, 8.439], [7.392, 8.027, 6.778], [7.264, 8.002, 1.592], [0.311, 10.298, 1.506]], "Hf": [[7.448, 0.778, 0.327], [10.034, 5.826, 6.422], [10.044, 2.645, 0.893], [7.725, 0.804, 5.171], [4.975, 2.675, 7.315], [0.424, 1.405, 8.413], [2.225, 3.947, 6.358], [7.805, 3.404, 8.339]], "Mg": [[3.521, 9.933, 8.061], [2.971, 6.258, 4.292], [0.067, 4.74, 9.326], [8.429, 3.386, 3.784], [8.633, 8.48, 9.387]], "N": [[7.509, 7.398, 3.244], [4.073, 3.128, 5.584], [9.132, 7.562, 6.671], [4.999, 5.544, 4.341], [4.936, 0.683, 7.297]], "O": [[9.218, 4.727, 7.853], [10.124, 0.103, 7.254], [3.574, 5.683, 6.775], [0.005, 8.551, 8.825], [10.156, 6.22, 2.936], [1.626, 9.604, 0.538], [2.749, 5.071, 10.143], [3.556, 9.097, 6.263], [9.509, 0.445, 0.562], [0.882, 6.925, 0.507], [10.352, 3.464, 2.819], [8.742, 9.735, 4.719], [5.083, 8.47, 3.193], [9.302, 1.791, 4.424], [5.985, 0.11, 4.321], [2.495, 8.14, 3.769], [2.725, 7.716, 9.062], [0.972, 0.094, 4.271], [6.089, 7.348, 0.321], [3.351, 3.357, 8.246], [3.474, 0.356, 4.611], [6.729, 2.73, 4.434], [0.893, 2.734, 7.107], [3.805, 10.204, 1.866], [6.948, 9.743, 6.649], [7.463, 1.847, 7.001], [4.801, 6.445, 9.022], [7.527, 10.089, 9.252], [7.207, 7.359, 8.485], [8.052, 2.511, 1.225], [7.071, 4.974, 9.79], [7.706, 4.736, 2.577], [1.242, 5.32, 5.091], [6.12, 7.202, 5.914], [8.74, 7.713, 0.639], [5.645, 3.857, 1.065], [0.816, 8.605, 5.664], [1.717, 2.773, 4.501], [6.192, 4.4, 7.205], [2.212, 0.591, 9.087], [8.95, 5.038, 4.945], [4.315, 9.605, 9.86], [0.823, 1.354, 2.048], [9.387, 4.483, 0.349], [4.221, 2.787, 2.98], [5.782, 1.25, 1.597], [1.282, 5.459, 7.846], [3.603, 2.106, 0.431], [3.486, 7.402, 1.123], [9.245, 2.262, 9.216], [10.398, 8.911, 2.516], [6.474, 2.004, 9.292], [1.041, 2.993, 10.008], [6.939, 9.728, 1.572], [2.201, 5.32, 2.59]], "Si": [[6.377, 6.409, 9.49], [4.854, 2.559, 1.469]]}}, "structure_relaxed_by_dft": {"cubic_cell_side_angstrom": 10.513, "positions_angstrom": {"Al": [[5.302, 3.758, 4.174], [6.71, 0.461, 8.017], [3.152, 0.171, 0.186], [10.299, 8.875, 7.057], [2.776, 3.253, 9.836], [1.308, 8.251, 9.903], [4.678, 10.338, 5.629], [5.276, 5.695, 6.228], [4.344, 7.87, 10.118], [10.225, 9.269, 4.243], [5.958, 7.164, 4.069], [0.727, 4.802, 3.422], [3.501, 8.553, 2.422], [2.385, 6.0, 1.036], [10.109, 7.327, 1.651], [8.482, 5.94, 3.513], [2.216, 9.485, 4.948], [0.376, 1.774, 3.798], [5.538, 10.213, 2.626], [3.228, 2.091, 4.245], [7.483, 4.222, 0.963], [2.985, 6.008, 8.441], [7.41, 8.049, 6.786], [7.264, 7.981, 1.603], [0.341, 10.283, 1.517]], "Hf": [[7.444, 0.765, 0.366], [10.039, 5.803, 6.425], [10.043, 2.627, 0.896], [7.683, 0.783, 5.208], [5.045, 2.665, 7.218], [0.423, 1.39, 8.403], [2.237, 3.946, 6.367], [7.796, 3.422, 8.379]], "Mg": [[3.53, 9.972, 8.047], [2.969, 6.265, 4.294], [0.072, 4.718, 9.318], [8.388, 3.368, 3.833], [8.634, 8.462, 9.389]], "N": [[7.532, 7.382, 3.262], [4.042, 3.119, 5.544], [9.13, 7.531, 6.661], [5.007, 5.564, 4.36], [4.993, 0.656, 7.242]], "O": [[9.216, 4.717, 7.864], [10.152, 0.087, 7.212], [3.577, 5.684, 6.775], [0.016, 8.53, 8.815], [10.159, 6.165, 2.932], [1.638, 9.591, 0.521], [2.776, 5.036, 10.12], [3.441, 9.17, 6.246], [9.522, 0.454, 0.584], [0.898, 6.892, 0.506], [10.295, 3.439, 2.83], [8.64, 9.743, 4.549], [5.084, 8.446, 3.166], [9.273, 1.804, 4.503], [5.922, 0.082, 4.351], [2.493, 8.141, 3.745], [2.728, 7.692, 9.056], [0.884, 0.089, 4.262], [6.085, 7.349, 0.327], [3.415, 3.325, 8.205], [3.372, 0.404, 4.535], [6.673, 2.707, 4.47], [0.907, 2.725, 7.105], [3.814, 10.183, 1.846], [7.202, 9.801, 6.729], [7.406, 1.924, 7.021], [4.807, 6.441, 9.007], [7.528, 10.064, 9.299], [7.205, 7.364, 8.482], [8.047, 2.513, 1.214], [7.075, 4.978, 9.796], [7.68, 4.708, 2.608], [1.25, 5.327, 5.1], [6.097, 7.276, 5.926], [8.737, 7.678, 0.642], [5.652, 3.859, 1.039], [0.755, 8.566, 5.601], [1.664, 2.829, 4.469], [6.195, 4.44, 7.201], [2.228, 0.628, 9.085], [8.943, 5.013, 4.962], [4.321, 9.603, 9.832], [0.846, 1.358, 2.059], [9.371, 4.474, 0.345], [4.199, 2.835, 2.947], [5.785, 1.258, 1.641], [1.298, 5.43, 7.849], [3.619, 2.093, 0.417], [3.489, 7.375, 1.106], [9.253, 2.249, 9.196], [10.408, 8.872, 2.488], [6.48, 1.961, 9.322], [1.051, 2.987, 10.004], [6.938, 9.705, 1.597], [2.208, 5.282, 2.59]], "Si": [[6.379, 6.411, 9.487], [4.859, 2.563, 1.456]]}}, "run_times": ["melt and quench on the learned potential PET-MAD-S 1.6 (with VASP's single points, to correct its pressure), 6 runs (98 to 103 atoms): 5,659 to 6,698 s each on 4 vCPUs (AMD EPYC, Intel Xeon).", "r²SCAN+rVV10 relaxation in VASP, 6 runs (98 to 103 atoms): 220 to 549 s each on 16 vCPUs (AMD EPYC).", "r²SCAN response to a field in VASP, 4 runs (98 to 101 atoms): 877 to 1,138 s each on 16 vCPUs (AMD EPYC, Intel Xeon).", "r²SCAN+rVV10 force constants in VASP, 4 runs (98 to 101 atoms): 422 to 2,281 s each on 16 vCPUs (AMD EPYC).", "r²SCAN+rVV10 elastic constants in VASP, 6 runs (98 to 103 atoms): 563 to 866 s each on 16 vCPUs (AMD EPYC, Intel Xeon).", "HSE06 levels in VASP, 4 runs (98 to 101 atoms): 125 to 178 s each on 16 vCPUs (AMD EPYC).", "r²SCAN optical spectrum in VASP, 4 runs (98 to 101 atoms): 380 to 1,141 s each on 16 vCPUs (AMD EPYC)."]}